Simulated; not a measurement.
{"formula": "Cr2Ni13", "space_group": "P-1", "property": "Bader charges", "method": {"name": "r²SCAN, with Bader's analysis of the density", "program": "our DFT code", "known_error": "In our tests on over 100 crystals, our DFT code's and VASP's mean charges of an element differed by 0.01 e in the median, and by about 0.3 e at most, in perchlorates, where our DFT code's match a calculation with all the electrons."}, "notes": ["Sites are numbered by element in the order of the structure's list, and are given only where an element's atoms differ by 0.05 e or more.", "A Bader charge is not an oxidation state: in a salt it's usually smaller, and in an alloy it also counts how the atoms share the space.", "Our own script averages the atoms' charges, and gives any maximum of the density on a bond between two like atoms of a non-metal or metalloid to those atoms.", "Electrons between the atoms, as in an electride, count as an atom's unless the density has a maximum there.", "The remaining notes are on the crystal's structure and ground state.", "r²SCAN puts the magnetic metals Cr, Fe and Co too low in energy beside many of their compounds, so one that has been made can seem unstable, most of all where that element is among its competing phases.", "r²SCAN can give a metal moments that are too large, or that the real one lacks, and can choose the wrong order."], "caution": "The crystal's structure or ground state is in some doubt; see the notes after the results.", "values": {"mean_charges_e": {"Cr": 0.84, "Ni": -0.13}, "charges_of_unlike_sites_e": {"Ni1": -0.14, "Ni2": -0.15, "Ni3": -0.15, "Ni4": -0.06, "Ni5": -0.22, "Ni6": -0.14, "Ni7": -0.06}, "mean_basin_volumes_Å3": {"Cr": 9.7, "Ni": 11.0}}, "structure": {"cell": {"a": 4.307, "b": 6.075, "c": 6.559, "alpha": 71.87, "beta": 83.76, "gamma": 89.77}, "sites": [["Cr", "2i", 0.1333, 0.269, 0.1993], ["Ni", "1a", 0, 0, 0], ["Ni", "2i", 0.0672, 0.1354, 0.6023], ["Ni", "2i", 0.2026, 0.4023, 0.7954], ["Ni", "2i", 0.268, 0.537, 0.4005], ["Ni", "2i", 0.3326, 0.669, 1.0014], ["Ni", "2i", 0.4012, 0.8031, 0.5982], ["Ni", "2i", 0.4679, 0.9319, 0.1996]], "relaxed_in": "r²SCAN", "starting_structure": "a calculated one from the Alexandria database"}, "ground_state": {"method": "r²SCAN", "program": "our DFT code", "energy_above_hull_meV_per_atom": 38, "magnetic_order": "ferrimagnetic", "kind_of_order_is_decided_in_this_method": false}, "notes_on_the_results": {"notes": ["The remaining notes are on the crystal's structure and ground state.", "The magnetic order is undecided, since the lowest states are too close to rank with confidence.", "In its magnetic order, a distortion shifts atoms by up to 0.02 Å, which is averaged out in the structure that is given."]}, "run_times": {"this_property": ["Our DFT code, r²SCAN single point with Bader charges (30 atoms, 288 k-points, spin-polarised): 14 min on 16 vCPUs (AMD EPYC)."]}}